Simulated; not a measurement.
{"formula": "Y3Fe7Cu2", "space_group": "R-3m", "property": "relaxed structure and formation energy", "method": {"name": "r²SCAN", "program": "dft", "known_error": "On magnetic metals in our tests, it missed measured formation enthalpies by 0.08 eV per atom and volumes by 2% on average. Its competing phases and elements may have used any of our builds. Put on one zero, their energies agreed within 0.13 meV per atom in nine of ten, but about one magnetic run in fifty ended in another state."}, "notes": ["A learned potential took the relaxation's first steps, and DFT finished it. No distortion of lower symmetry was looked for, except any that an order of spins or orbitals brings, so the crystal may be unstable against one.", "The hull is built from a list of measured and predicted phases of these elements, in the same method. Most of those were relaxed by a learned potential and then loosely by DFT, which in a few left the potential's cell as it was.", "In our tests the cohesive energies of 22 transition metals missed by 0.4 eV per atom on average, and a compound carries its elements' errors in proportion.", "The states at the Fermi level are averaged over about 0.1 eV.", "A label such as Y1 counts that element's sites, in the structure's order.", "The formation energy is relative to hcp Y (ferromagnetic in r²SCAN, unlike the real metal; the moments lower that metal by about 40 meV per Y atom), ferromagnetic bcc Fe and fcc Cu.", "Our list of phases has no other structure of this formula, so none was compared.", "r²SCAN puts the magnetic metals Cr, Fe and Co too low in energy beside many of their compounds, so one that has been made can seem unstable, most of all where that element is among its competing phases. In our tests, the formation energies of CoSb, Co₂P, Zr₂Co, HfCo₂, FeGe, FeSi and Cr₃Si lay about 0.1 to 0.2 eV per atom above measured ones, but those of Pt's alloys with Cr or Fe (CrPt₃, FePt, FePt₃ and Fe₃Pt) lay about as far below.", "r²SCAN can give a metal moments that are too large, or that the real one lacks, and can choose the wrong order."], "caution": "Some of these results are doubtful; see the notes after them.", "structure": {"cell": {"a": 5.107, "c": 25.104}, "sites": [["Y", "3a", 0, 0, 0], ["Y", "6c", 0, 0, 0.1415], ["Fe", "3b", 0, 0, 0.5], ["Fe", "18h", 0.1686, 0.8314, 0.2505], ["Cu", "6c", 0, 0, 0.3321]], "relaxed_in": "r²SCAN", "before_relaxation": {"source": "a calculated one from the Alexandria database", "space_group": "R-3m", "cell": {"a": 5.066, "c": 24.994}, "sites": [["Y", "3a", 0, 0, 0], ["Y", "6c", 0, 0, 0.1408], ["Fe", "3b", 0, 0, 0.5], ["Fe", "18h", 0.1665, 0.8335, 0.2503], ["Cu", "6c", 0, 0, 0.3331]]}}, "values": {"formation_energy_eV_per_atom": 0.017, "energy_above_hull_meV_per_atom": 104, "cohesive_energy_eV_per_atom": 4.38, "band_gap_eV": 0.0, "states_at_fermi_level_per_eV_per_atom": 0.72, "unenhanced_sommerfeld_coefficient_mJ_per_K2_per_mol_of_atoms": 1.69, "density_g_per_cm3": 6.89, "volume_Å3_per_atom": 15.75, "magnetic_order": "ferromagnetic", "kind_of_order_is_decided_in_this_method": false, "net_moment_μB_per_formula_unit": 15.04, "dimensions_of_bonding": 3, "is_polar": false, "nearest_neighbours_Å": {"Fe–Fe": 2.52, "Fe–Cu": 2.53, "Y–Cu": 2.95, "Y–Fe": 2.95}, "neighbours": {"Y1": "6 Cu at 2.95 Å, 12 Fe at 3.29 Å and 2 Y at 3.55 Å", "Y2": "12 Fe (6 at 2.95, 3 at 3.02 and 3 at 3.12 Å) and 4 Y (3 at 3.21 and 1 at 3.55 Å)", "Fe1": "6 Fe at 2.56 Å and 6 Y at 3.02 Å [icosahedron]", "Fe2": "5 Fe (2 at 2.52, 1 at 2.56 and 2 at 2.58 Å), 2 Cu at 2.53 and 2.56 Å and 5 Y (2 at 2.95, 1 at 3.12 and 2 at 3.29 Å) [icosahedron]", "Cu": "6 Fe (3 at 2.53 and 3 at 2.56 Å), 3 Y at 2.95 Å and 3 Cu at 2.95 Å"}, "lowest_mixture_of_other_formulas": [{"formula": "Y6Fe23", "space_group": "Fm-3m", "share_of_atoms": 0.403, "formation_energy_eV_per_atom": -0.017, "structure_is_from": "the Materials Project"}, {"formula": "YCu", "space_group": "Pnma", "share_of_atoms": 0.333, "formation_energy_eV_per_atom": -0.242, "structure_is_from": "the Materials Project"}, {"formula": "Fe", "share_of_atoms": 0.264}], "energy_above_that_mixture_meV_per_atom": 104}, "notes_on_the_results": {"notes": ["The magnetic order is undecided, since the lowest states are too close to rank with confidence."]}, "run_times": {"relaxation_and_ground_state": ["The learned potential PET-OMat, first guess at the structure, which DFT may not use (12 atoms): 12 s on 4 vCPUs (AMD EPYC).", "r²SCAN single point, 2 runs (12 atoms, spin-polarised): 26 s (50 k-points) and 55 s (196 k-points, light settings) on 4 vCPUs (Intel Xeon).", "r²SCAN relaxation, 5 runs (spin-polarised): from 37 s (12 atoms, 256 k-points, 6 steps) to 6.5 min (48 atoms, 60 k-points, 8 steps) on 16 vCPUs (Intel Xeon), summing to 10 min.", "r²SCAN single point, 5 runs (12 atoms, light settings): from 12 s (196 k-points) to 48 s (196 k-points, spin-polarised) on 4 vCPUs (Intel Xeon), summing to 2.5 min.", "r²SCAN single point, 21 runs (spin-polarised): from 17 s (12 atoms, 196 k-points, light settings) to 3.6 min (24 atoms, 128 k-points, light settings) on 16 vCPUs, summing to 19 min.", "r²SCAN single point with band energies (12 atoms, 512 k-points, bands at 150 k-points, spin-polarised): 28 s on 16 vCPUs (Intel Xeon).", "Together these used 8.2 vCPU-hours."]}}